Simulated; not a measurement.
{"formula": "Pr2Rh3Si", "space_group": "R-3m", "property": "orbital make-up of the electronic states", "method": {"name": "r²SCAN, with Löwdin's projections of the states", "program": "our DFT code", "known_error": "In our tests on 61 crystals, our DFT code and VASP agreed within 0.05 eV on a centre and 1 point on a share nine times in ten, but another choice of orbitals often changes a share by 10 to 60% of itself, and typically moves a centre by 0.1 eV, or by 0.3 for an early metal's d and 0.7 for a metal's p."}, "notes": ["Our DFT code projects the states on free atoms' orbitals, made orthogonal by Löwdin's method, and our own script averages over energy, so counts and shares are approximate.", "A shell's centre is the mean energy of the middle 80% of its filled states, over all its element's atoms, and its marks are the means around their 10% and 90% points. Its count includes its share of the bonds, so a formally empty shell has one too.", "Energies are from the Fermi level, and states are counted down to −12 eV, or −17 for Pr 5d and Si 3p. A shell may have gaps between its marks, so its centre is a mean and needn't be a level. Weight in a distant band can pull a mark far out, and the centre too.", "Densities of states are of both spins, and are converged to about 5%, except beside narrow peaks and in dips. Those at the Fermi level are averaged over about 0.1 eV, so beside a steep edge they take in its tail.", "The rest of the states lies in shells that aren't named, such as most elements' outer s, or in no orbital, as between the atoms. Most metals' empty p shells aren't projected on, so their neighbours' counts and shares take in part of that weight.", "The d shell of Pr is wide enough to take in part of the neighbours' states, so its weight in the filled states and at the Fermi level can be too high.", "The remaining notes are on the crystal's structure and ground state.", "Pr is calculated as trivalent, with its 4f electrons held in the core, so their moment and levels are left out. Its PAW file is pslibrary's, regenerated with an added f projector that was set by agreement with VASP."], "values": {"filled_shells": {"Pr 5d": {"electrons_per_atom": 2.2, "centre_eV": -2.81, "lower_mark_eV": -5.1, "upper_mark_eV": -0.7}, "Rh 4d": {"electrons_per_atom": 8.4, "centre_eV": -2.61, "lower_mark_eV": -4.3, "upper_mark_eV": -1.1}, "Si 3p": {"electrons_per_atom": 2.8, "centre_eV": -3.56, "lower_mark_eV": -5.2, "upper_mark_eV": -0.9}}, "states_at_the_fermi_level_per_eV_per_atom": 0.5, "mean_states_per_eV_per_atom_in_ranges_from_the_fermi_level": {"−1.5 to 0 eV": 0.75, "−0.3 to 0 eV": 0.49, "0 to 0.3 eV": 0.51, "0 to 1.5 eV": 0.61}, "shares_at_the_fermi_level_percent": {"Rh 4d": 38, "Pr 5d": 30, "Si 3p": 13, "the rest": 19}, "states_at_the_fermi_level_per_eV_per_atom_of_its_element": {"Pr 5d": 0.45, "Rh 4d": 0.38, "Si 3p": 0.39}}, "structure": {"cell": {"a": 5.667, "c": 11.876}, "sites": [["Pr", "6c", 0, 0, 0.3711], ["Rh", "9d", 0.5, 0, 0.5], ["Si", "3a", 0, 0, 0]], "relaxed_in": "r²SCAN", "starting_structure": "a calculated one from the Materials Project"}, "ground_state": {"method": "r²SCAN", "program": "our DFT code", "energy_above_hull_meV_per_atom": 58, "magnetic_order_without_4f_moments": "none"}, "notes_on_the_results": {"notes": ["Within 1.5 eV of the Fermi level the density of states, per eV and atom and averaged over about 0.1 eV, is highest (1.86) at −1.40 eV. Within 1.5 eV of the Fermi level it is lowest (0.42) at −0.40 eV."]}, "run_times": {"this_property": ["Our DFT code, r²SCAN single point with density of states (6 atoms, 8×8×8 k-mesh, 15×15×15 k-mesh for the density of states): 15 s on 16 vCPUs (AMD EPYC)."]}}